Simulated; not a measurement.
{"formula": "ZrCu2Zn9", "space_group": "I4_1/amd", "property": "relaxed structure and formation energy", "method": {"name": "r²SCAN", "program": "dft", "known_error": "On alloys and other crystals with few anions or none in our tests, it missed measured formation enthalpies by 0.05 eV per atom and volumes by 1.5% on average. Its competing phases and elements may have used any of our builds. Put on one zero, their energies agreed within 0.13 meV per atom in nine of ten, but about one magnetic run in fifty ended in another state."}, "notes": ["A learned potential took the relaxation's first steps, and DFT finished it. No distortion of lower symmetry was looked for, except any that an order of spins or orbitals brings, so the crystal may be unstable against one.", "The hull is built from a list of measured and predicted phases of these elements, in the same method. Most of those were relaxed by a learned potential and then loosely by DFT, which in a few left the potential's cell as it was.", "In our tests the cohesive energies of 22 transition metals missed by 0.4 eV per atom on average, and a compound carries its elements' errors in proportion.", "The states at the Fermi level are averaged over about 0.1 eV.", "A label such as Zn1 counts that element's sites, in the structure's order.", "The formation energy is relative to ω-Zr (lower in r²SCAN than its usual form), fcc Cu and hcp Zn.", "Our list of phases has no other structure of this formula, so none was compared."], "structure": {"origin_choice": 2, "cell": {"a": 10.204, "c": 6.521}, "sites": [["Zr", "4a", 0, 0.75, 0.125], ["Cu", "8d", 0, 0, 0.5], ["Zn", "4b", 0, 0.25, 0.375], ["Zn", "32i", 0.1205, 0.0478, 0.1771]], "relaxed_in": "r²SCAN", "before_relaxation": {"source": "a calculated one from the Alexandria database", "space_group": "I4_1/amd", "origin_choice": 2, "cell": {"a": 10.363, "c": 6.612}, "sites": [["Zr", "4a", 0, 0.75, 0.125], ["Cu", "8d", 0, 0, 0.5], ["Zn", "4b", 0, 0.25, 0.375], ["Zn", "32i", 0.1203, 0.0487, 0.1754]]}}, "values": {"formation_energy_eV_per_atom": -0.181, "energy_above_hull_meV_per_atom": 12, "cohesive_energy_eV_per_atom": 2.41, "band_gap_eV": 0.0, "states_at_fermi_level_per_eV_per_atom": 0.17, "unenhanced_sommerfeld_coefficient_mJ_per_K2_per_mol_of_atoms": 0.39, "density_g_per_cm3": 7.89, "volume_Å3_per_atom": 14.15, "magnetic_order": "none", "dimensions_of_bonding": 3, "is_polar": false, "nearest_neighbours_Å": {"Zn–Zn": 2.46, "Cu–Zn": 2.49, "Zr–Zn": 3.11}, "neighbours": {"Zr": "18 Zn (8 at 3.11, 2 at 3.26 and 8 at 3.30 Å)", "Cu": "10 Zn (4 at 2.49, 4 at 2.50 and 2 at 2.68 Å)", "Zn1": "4 Cu at 2.68 Å, 8 Zn at 2.73 Å and 2 Zr at 3.26 Å", "Zn2": "8 Zn at 2.46 to 2.84 Å, 2 Cu at 2.49 and 2.50 Å and 2 Zr at 3.11 and 3.30 Å"}, "shortest_distances_of_other_pairs_Å": {"Zr–Cu": 3.53, "Cu–Cu": 3.96}, "lowest_mixture_of_other_formulas": [{"formula": "ZrCu3Zn9", "space_group": "C2/m", "share_of_atoms": 0.516, "formation_energy_eV_per_atom": -0.195, "structure_is_by_analogy": true}, {"formula": "ZrCu2Zn10", "space_group": "Fmmm", "share_of_atoms": 0.309, "formation_energy_eV_per_atom": -0.183, "structure_is_from": "Alexandria"}, {"formula": "Zr5Zn39", "space_group": "C2/m", "share_of_atoms": 0.175, "formation_energy_eV_per_atom": -0.203, "structure_is_from": "the Materials Project"}], "energy_above_that_mixture_meV_per_atom": 12}, "notes_on_the_results": {"notes": ["The relaxed crystal is itself among the listed phases, one from Alexandria.", "No lower state came from starting with parallel or opposed spins."]}, "run_times": {"relaxation_and_ground_state": ["The learned potential PET-MAD, first guess at the structure, which DFT may not use (24 atoms): 12 s on 4 vCPUs (AMD EPYC).", "r²SCAN single point, 2 runs (24 atoms): 28 s (96 k-points, light settings) and 46 s (32 k-points, spin-polarised) on 4 vCPUs (Intel Xeon).", "r²SCAN single point, 9 runs: from 14 s (24 atoms, 96 k-points, spin-polarised, light settings) to 68 s (48 atoms, 108 k-points, spin-polarised, light settings) on 16 vCPUs, summing to 4.4 min.", "r²SCAN relaxation, 2 runs (24 atoms, 4 steps): 12 s (108 k-points) and 24 s (256 k-points) on 16 vCPUs (Intel Xeon).", "r²SCAN single point with band energies (24 atoms, 160 k-points, bands at 81 k-points): 18 s on 16 vCPUs (Intel Xeon).", "Together these used 91 vCPU-minutes."]}}